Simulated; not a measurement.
{"formula": "Sr2VMoO6", "space_group": "Cmmm", "property": "a calculation that gave no result", "of": {"calculation": "magnetocrystalline anisotropy", "settings": {"functional": "r2SCAN", "self-consistent": false}}, "method": {"name": "magnetocrystalline anisotropy, for the crystal as relaxed in r²SCAN+U (U = 1 eV on V and 2.7 eV on Mo)", "program": "our DFT code"}, "notes": ["The remaining notes are on the crystal's structure and ground state.", "In r²SCAN+U, our DFT code puts Mo₂O₃, of which our lists have no measured sample, 0.2 eV per Mo below a mixture of Mo and MoO₂, with the metal at its fitted energy. VASP, whose U acts on other orbitals, puts it 0.1 eV above. So the energy of a reaction in which trivalent Mo changes its valence is unsure by a few tenths of an eV per Mo, which can bear on the energy above the hull.", "The gap in r²SCAN+U may be too narrow, but a U on Mo or W can also open a gap in a crystal that is really a metal.", "r²SCAN+U can choose the wrong magnetic order, or give one to a crystal that really has none.", "A U can give moments to a compound with one d electron that really has none, as it does the metal SrVO₃, and VO₂, whose ions really pair.", "With a U, an order of the d orbitals can distort a crystal far more than it really does."], "caution": "The crystal's structure or ground state is in some doubt; see the notes after the results.", "structure": {"cell": {"a": 7.825, "b": 7.863, "c": 7.92}, "sites": [["Sr", "8m", 0.25, 0.25, 0.2505], ["V", "2a", 0, 0, 0], ["V", "2d", 0, 0, 0.5], ["Mo", "2b", 0.5, 0, 0], ["Mo", "2c", 0.5, 0, 0.5], ["O", "4g", 0.2371, 0, 0], ["O", "4h", 0.2475, 0, 0.5], ["O", "4i", 0, 0.2484, 0], ["O", "4j", 0, 0.2484, 0.5], ["O", "4k", 0, 0, 0.2566], ["O", "4l", 0, 0.5, 0.2461]], "relaxed_in": "r²SCAN+U (U = 1 eV on V and 2.7 eV on Mo)", "starting_structure": "a calculated one from the Materials Project"}, "ground_state": {"method": "r²SCAN+U", "program": "our DFT code", "energy_above_hull_meV_per_atom": 16, "magnetic_order": "ferrimagnetic", "kind_of_order_is_decided_in_this_method": false}, "notes_on_the_results": {"notes": ["The anisotropy is not settled, since r²SCAN loses the gap that the crystal has in its ground state; and since the spins' response to spin–orbit coupling could not be solved in second variation. The finest k-mesh has 125 points, with a smearing of 0.1 eV.", "The remaining notes are on the crystal's structure and ground state.", "The crystal's structure is within 0.1 Å of space group P4/mmm.", "The crystal's relaxation began in space group P4/mmm with 20 atoms in the primitive cell, and didn't keep that symmetry.", "Another structure of this formula, one built by analogy with a form of Sr₂MnMoO₆, in space group I4/m, lies 8 meV per atom below the crystal.", "The lowest calculated mixture of competing phases rests on the fitted energy of Mo, with which that metal's compounds are usually off by 0.1 eV for each of its atoms, and seldom by over 0.3. Alloys and other metal-rich compounds of Mo are left out in r²SCAN+U, and one of them might lower the mixture.", "The magnetic order is undecided, since the states that were compared may fill their orbitals differently."]}, "run_times": {"this_calculation": ["Our DFT code, r²SCAN single point with force-theorem magnetic anisotropy, stopped by an error (40 atoms, 36 k-points, spin-polarised): 71 s on 16 vCPUs (AMD EPYC).", "Our DFT code, r²SCAN single point, 2 runs (40 atoms, spin-polarised): 46 s (36 k-points) and 54 s (5×5×5 k-mesh) on 16 vCPUs (AMD EPYC).", "pymatgen, Ewald sums of magnetic dipoles: 1 s on 4 vCPUs (Intel Xeon).", "Together these used 46 vCPU-minutes."]}}